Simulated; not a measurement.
{"formula": "BaHo2PdO5", "space_group": "P4/mbm", "property": "dielectric response", "method": {"name": "r²SCAN perturbation theory, at 0 K", "program": "our DFT code", "known_error": "In our tests against measurements, in r²SCAN, electronic permittivities over 5, in transition metals' compounds, were typically 16% too high (12 crystals), and static ones from 20 to 40 were 16% off (20, mostly measured at room temperature); in oxides with 4f in the core, three electronic ones were within 7% and four static ones under 30 were 1 to 22% off."}, "notes": ["The indices and the reflectance, at normal incidence, hold well below the gap and above the vibrations, and the polarisability is by Clausius and Mossotti's relation. A single permittivity is a mean over directions, and the single index and the reflectance follow from the mean electronic permittivity. The principal indices are listed lowest first, and the birefringence is their spread.", "Tensors have x along a and y in the plane of a and b, and a Born tensor is that of the atom at its site's listed position, with a row for each direction of the field. An element's sites are numbered in the structure's order.", "The listed frequencies are harmonic, at Γ and transverse, with each degenerate set given once. Stability away from Γ wasn't calculated.", "The remaining notes are on the crystal's structure and ground state.", "Ho is calculated as trivalent, with its 4f electrons held in the core, so their moment and levels are left out. Its PAW file is pslibrary's, regenerated with an added f projector that was set by agreement with VASP.", "The gap in r²SCAN is usually too narrow, but the 4f levels that are left out, above all Pr's and Tb's, can really lie inside a wide gap, and make the real one narrower still."], "structure": {"cell": {"a": 6.48, "c": 5.847}, "sites": [["Ba", "2a", 0, 0, 0], ["Ho", "4h", 0.1731, 0.6731, 0.5], ["Pd", "2d", 0, 0.5, 0], ["O", "2b", 0, 0, 0.5], ["O", "8k", 0.3592, 0.8592, 0.2603]], "relaxed_in": "r²SCAN", "starting_structure": "a measured one from the Crystallography Open Database"}, "values": {"static_permittivity": 22.8, "electronic_permittivity": 5.09, "ionic_permittivity": 17.7, "refractive_index": 2.26, "principal_refractive_indices": [2.21, 2.21, 2.347], "birefringence": 0.137, "reflectance_below_the_gap": 0.149, "electronic_polarisability_Å3_per_formula_unit": 16.9, "static_permittivity_tensor": [[23.0, 0, 0], [0, 23.0, 0], [0, 0, 22.4]], "electronic_permittivity_tensor": [[4.88, 0, 0], [0, 4.88, 0], [0, 0, 5.51]], "born_charges_e": [{"site": "Ba", "mean": 2.85, "tensor": [[2.91, -0.1, 0], [0.1, 2.91, 0], [0, 0, 2.73]]}, {"site": "Ho", "mean": 4.14, "tensor": [[4.14, 0.5, 0], [0.5, 4.14, 0], [0, 0, 4.15]]}, {"site": "Pd", "mean": 1.12, "tensor": [[0.33, -0.96, 0], [-0.96, 0.33, 0], [0, 0, 2.7]]}, {"site": "O1", "mean": -2.67, "tensor": [[-2.88, 0.33, 0], [-0.33, -2.88, 0], [0, 0, -2.24]]}, {"site": "O2", "mean": -2.4, "tensor": [[-2.16, -0.32, 0.41], [-0.32, -2.16, 0.41], [0.63, 0.63, -2.87]]}], "infrared_active_frequencies_cm-1": [94, 95, 103, 136, 145, 193, 207, 226, 297, 321, 348, 374, 445, 608, 674], "permittivity_that_each_adds": [0.58, 3.14, 0.0, 5.31, 0.35, 1.4, 0.6, 3.33, 0.88, 0.08, 0.75, 0.48, 0.01, 0.51, 0.24], "other_optical_frequencies_cm-1": [70, 90, 112, 112, 142, 151, 153, 160, 172, 223, 242, 247, 267, 311, 376, 380, 400, 408, 596, 621, 708, 719], "highest_polar_longitudinal_frequency_cm-1": 713}, "ground_state": {"method": "r²SCAN", "program": "our DFT code", "energy_above_hull_meV_per_atom": 3, "magnetic_order_without_4f_moments": "none"}, "notes_on_the_results": {"notes": ["Of the 17.7 that the ions add to the mean permittivity, 5.31 comes from the vibration at 136 cm⁻¹ (kinetic energy 44% Ho, 26% Pd, 16% Ba and 14% O), 3.33 from that at 226 cm⁻¹ (76% O and 21% Pd) and 3.14 from that at 95 cm⁻¹ (73% Ba and 13% Pd). The lowest vibration that adds 0.1 or more is at 94 cm⁻¹ (68% Ba, 18% Pd and 11% Ho), and adds 0.58. The polar vibrations' mean frequency, weighted by what each adds and taken over inverse squares, is 144 cm⁻¹.", "The lowest optical vibration's kinetic energy is 100% Ho, and the highest one's 99% O.", "The structure's symmetry forbids piezoelectricity."]}, "run_times": {"this_property": ["Our DFT code, r²SCAN DFPT Γ-point phonons, permittivity and Born charges with their ground state (18 atoms, 54 k-points, 96-point k-mesh for the field's response in a reduced basis): 4.3 min on 16 vCPUs (AMD EPYC)."]}}